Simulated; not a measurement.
{"fragment": "Ti(N(CH3)2)2Cl2", "formula": "TiC4H12N2Cl2", "face": "C54-TiSi₂(131)", "about": "Part of a network of reactions for the thermal atomic layer deposition of TiSi2 on itself. The slab was cut from the crystal at rev-vdW-DF2's lattice (a = 4.805, b = 8.267, c = 8.541 Å), and is 7.5 Å thick, with its lowest 50% of atoms held and Si and Ti outermost. In rev-vdW-DF2 its surface energy is 10% above that of the lowest face that was tried, (111), at chemical potentials midway between those of the film's equilibria with its two neighbouring solids. In rev-vdW-DF2's tests of this slab with Cl, CO and an adatom, a finer k-mesh than the energies' moved an energy of adsorption by up to 0.01 eV (0.8%), a wider cell (where the site was the same) by 0.008 eV (0.5%), and more held layers by 0.01 eV (0.7%), where the percentages are of those energies' mean size. By rev-vdW-DF2's static energies this ending would take up more Si even at the film's Si-poor limit, so a lone fragment here binds to a face that would probably be partly covered. The film is taken to be this form of the crystal, though it may grow in another, or be amorphous.", "method": "Plane-wave PAW DFT. rev-vdW-DF2 made the structures and vibrations, from starts that learned potentials proposed, and r²SCAN+rVV10, optB88-vdW and RPBE are single points on those structures. optB88-vdW is close kin to rev-vdW-DF2, so their agreement shows little, and RPBE has no dispersion, so it binds large fragments too weakly. A star marks what is adsorbed. Each fragment is alone in its cell on a clean face, where a film that grows is crowded and rough. Energies are electronic, with no zero-point energy unless they say so. The slab is Ti24Si48, with its lowest 36 atoms held, in a cell of 1.11 nm² by 25 Å, with a dipole correction. Its k-mesh is 2×2 shifted for structures and 3×3 shifted for energies, which are extrapolated from a Gaussian smearing of 0.2 eV. Each energy had a search for lower electronic states. rev-vdW-DF2's also tested for a magnet, and the other methods have spin only where it found one. Free molecules and solids were relaxed in rev-vdW-DF2 too, in cells and meshes of their own, and each method has one cutoff for them and the slab. Atoms count as bonded within 1.22 times the sum of their covalent radii plus 0.1 Å, and hollows of different stacking aren't told apart. Wavenumbers are with the slab held still, so by the reduced mass the stretch of a bond to one of its atoms is too low, by up to about half where that atom is much the lighter.", "search": "The learned potential PET-MAD relaxed 112 starts, which were made by bringing the free molecule down onto the face, and as that could put its centre on the slab, 72 more that were docked. It then tried 96 changes to the lowest. Another learned potential relaxed 144 more starts. DFT relaxed 5 of the proposed structures.", "known_errors": ["Against 9 binding energies of H, O and small molecules on Ru, Rh and Ir, derived from measurements, the mean absolute error was 0.33 eV (29% of the mean size) in rev-vdW-DF2, 0.49 (43%) in r²SCAN+rVV10, 0.33 (29%) in optB88-vdW and 0.29 (25%) in RPBE. In rev-vdW-DF2, all of them were too strong. RPBE's error is mostly that of NH₃ and two alkanes, which it binds too weakly or not at all. In rev-vdW-DF2, 7 differences between them of over 0.2 eV (0.61 on average) were 25% off, and 100% had the right sign. So rev-vdW-DF2 missed our pass mark (0.2 eV and 25%, with differences under 50% off and 85% right in sign). Trends between faces are barely tested. No measured case had a halogen, a precursor or a large ligand, or was on Mo or a compound.", "In all 26 whole reactions that were checked against tabulated enthalpies (of metal halides, carbonyls and RuO₄), all four methods put the way from the gaseous precursor to the film too far uphill, by a mean 1.6 to 1.9 eV a molecule (47% to 57% of the mean size). Their spread doesn't show this error, and how it's shared among the steps is unknown.", "A random 75 early fragments were searched again, about three times as hard and from another seed. In rev-vdW-DF2 that found a state over 0.1 eV lower (3% of a mean formation energy) in 6 of them, by at most 0.8 eV. The larger ones among them had had about 50 to 65 starts on PET-MAD, where later ones have 112."], "first_starts_that_became_something_else_on_PET-MAD": {"Ti(N(CH3)2)2Cl* + Cl*": 18}, "adsorption_energy_eV": {"reaction": "Ti(N(CH3)2)2Cl2(g) → Ti(N(CH3)2)2Cl2*", "rev-vdW-DF2": -3.3, "r²SCAN+rVV10": -3.55, "optB88-vdW": -3.34, "RPBE": -0.91, "range": "2.64 eV, 95% of their mean size (0.25 eV without RPBE)", "signs": "agree"}, "formation_energy_eV": {"reaction": "Ti(solid) + 4 CH4(g) + 2 NH3(g) + 2 HCl(g) → Ti(N(CH3)2)2Cl2* + 6 H2(g)", "rev-vdW-DF2": -3.26, "r²SCAN+rVV10": -3.24, "optB88-vdW": -3.6, "RPBE": 0.13, "range": "3.73 eV, 146% of their mean size (0.36 eV without RPBE)", "signs": "differ, but only by RPBE's"}, "desorption": {"about": "Whole, by detailed balance with an ideal gas, assuming that every collision sticks with no barrier, on 15 sites a nm². It may react sooner. The adsorbate's atoms vibrate harmonically on a rigid slab, with imaginary modes and those under 50 cm⁻¹ raised to that, which understates the entropy of what is loosely bound.", "°C": [200, 300, 400], "rev-vdW-DF2_zero_point_change_on_adsorbing_eV": 0.06, "free_energy_of_adsorption_at_10_Pa_eV": {"rev-vdW-DF2": [-1.56, -1.21, -0.86], "r²SCAN+rVV10": [-1.82, -1.46, -1.11], "optB88-vdW": [-1.6, -1.25, -0.9]}, "log10_rate_constant_per_s": {"rev-vdW-DF2": [-12.9, -6.9, -2.7], "r²SCAN+rVV10": [-15.6, -9.2, -4.7], "optB88-vdW": [-13.3, -7.3, -3.0], "range": [2.7, 2.3, 2.0]}, "unbound_at_this_structure_or_too_weakly_bound_for_a_rate_in": ["RPBE"]}, "in_rev-vdW-DF2": {"bonded": "Ti to 3 Si and 2 Ti; N to 1 Ti; C to 1 Ti; N to 1 Si; Cl to 1 Ti", "bonds_to_the_slab_Å": {"Ti1–Si(s)": [2.63, 2.84, 3.14], "Ti1–Ti(s)": [2.99, 3.36], "N6–Ti(s)": [2.08], "C7–Ti(s)": [2.58], "N15–Si(s)": [1.91], "Cl21–Ti(s)": [2.36]}, "own_bonds_Å": {"Ti1–N6": 2.06, "C2–N6": 1.47, "N6–C7": 1.47, "Ti1–N15": 2.11, "C11–N15": 1.48, "N15–C16": 1.48, "Ti1–Cl20": 2.35, "Ti1–Cl21": 2.46}, "bader_charge_e": -0.8, "bader_charges_e": {"Ti1": 1.64, "C2": 0.28, "N6": -1.17, "C7": 0.26, "C11": 0.29, "N15": -1.35, "C16": 0.27, "Cl20": -0.62, "Cl21": -0.66}, "work_function_eV": {"clean": 4.38, "with_it": 4.42}, "d_band_centre_of_the_bonded_atoms_when_clean_eV": 0.95, "largest_move_of_a_slab_atom_Å": 0.32, "wavenumbers_cm-1": "74 75 80 92 112 139 156 163 168 175 182 209 229 240 258 263 266 281 291 294 311 325 339 443 453 490 493 872 877 1004 1035 1049 1056 1087 1092 1113 1118 1196 1199 1364 1373 1379 1399 1406 1411 1418 1421 1429 1432 1443 1480 2712 2858 2892 2904 2923 2945 2962 2975 2981 2983 2994 3028", "poses_and_their_eV_above_it_on_the_structures_mesh": [["Ti to 3 Si and 2 Ti; N to 1 Ti; C to 1 Ti; N to 1 Si; Cl to 1 Ti", 0.0], ["Ti to 2 Si and 3 Ti; N to 1 Ti (×2); Cl to 1 Ti", 0.14], ["Ti to 2 Si and 2 Ti; C to 1 Ti; N to 1 Ti; Cl to 1 Ti (×2)", 0.19], ["Ti to 3 Si and 2 Ti; N to 1 Si; N to 1 Ti; Cl to 1 Ti", 0.24], ["Ti to 3 Si and 2 Ti; N to 1 Ti; Cl to 2 Ti; Cl to 1 Ti", 0.38]], "structure_Å": "Ti1 0.00 0.00 1.94; C2 2.48 -1.25 2.61; H3 3.51 -1.49 2.29; H4 2.43 -1.20 3.71; H5 1.83 -2.07 2.27; N6 2.06 0.02 2.01; C7 2.80 1.16 2.57; H8 3.85 0.88 2.77; H9 2.82 2.02 1.85; H10 2.33 1.54 3.50; C11 -0.09 3.05 2.73; H12 -0.01 2.79 3.80; H13 0.91 3.22 2.31; H14 -0.66 3.99 2.62; N15 -0.78 1.96 2.01; C16 -2.14 1.81 2.58; H17 -2.04 1.61 3.66; H18 -2.74 2.72 2.43; H19 -2.68 0.97 2.11; Cl20 0.08 0.11 4.28; Cl21 -1.28 -2.06 2.37; Si(s) 0.67 -1.13 -0.58; Si(s) -1.97 0.03 -0.51; Si(s) -0.37 1.89 0.14; Ti(s) -1.44 -2.37 0.04; Ti(s) 2.22 0.78 0.09"}, "run_times": ["a search for a fragment's poses with the learned potential PET-MAD (93 atoms): 1,150 s on 16 vCPUs (AMD EPYC).", "relaxations with a learned potential, and not DFT (93 atoms): 24 s on one shared H100.", "rev-vdW-DF2 relaxation of a slab, 6 runs (72 to 93 atoms): 31 to 582 s each on 16 vCPUs (AMD EPYC, Intel Xeon).", "rev-vdW-DF2 single point on a slab, with a search for lower electronic states, 3 runs (72 to 93 atoms): 14 to 716 s each on 16 vCPUs (AMD EPYC, Intel Xeon).", "r²SCAN+rVV10 single point on a slab, with a search for lower electronic states, 2 runs (72 to 93 atoms): 104 to 136 s each on 16 vCPUs (AMD EPYC).", "optB88-vdW single point on a slab, with a search for lower electronic states, 2 runs (72 to 93 atoms): 31 to 59 s each on 16 vCPUs (AMD EPYC, Intel Xeon).", "RPBE single point on a slab, with a search for lower electronic states, 2 runs (72 to 93 atoms): 37 to 40 s each on 16 vCPUs (Intel Xeon).", "rev-vdW-DF2 force constants of an adsorbate by finite differences in the DFT code, 4 runs (93 atoms): 560 to 1,016 s each on 16 vCPUs (Intel Xeon)."]}